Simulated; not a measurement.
{"formula": "Li2W2O7", "space_group": "P-1", "property": "point defect", "of": {"defect": "O vacancy", "site": ["O", "2i", 0.0799, 0.7118, 0.8679]}, "method": {"name": "DD-RSH-CAM supercell at one k-point, with the atoms held where r²SCAN left them after a search in PBEsol, and corrected for its size", "program": "VASP 6.6.1, with our DFT code for the band gap and the permittivities, and pydefect 0.10.1 for the correction", "known_error": "Seven anion vacancies' levels were 0.2 eV from measured ones on average."}, "notes": ["The remaining notes are on the crystal's structure and ground state.", "In a wide-gap oxide of Ti, V, Nb, Ta, Mo or W, the gap in r²SCAN is typically 0 to 15% below the measured edge of absorption, by our tests."], "caution": "Some of these results are doubtful; see the notes after them.", "structure": {"cell": {"a": 5.06, "b": 7.049, "c": 8.33, "alpha": 69.66, "beta": 77.44, "gamma": 84.82}, "sites": [["Li", "2i", 0.3093, 0.2394, 0.4046], ["Li", "2i", 0.1409, 0.5024, 0.7666], ["W", "2i", 0.1873, 0.9507, 0.8354], ["W", "2i", 0.3017, 0.7466, 0.3221], ["O", "2i", 0.0497, 0.1063, 0.6323], ["O", "2i", 0.0799, 0.7118, 0.8679], ["O", "2i", 0.1801, 0.9144, 0.0749], ["O", "2i", 0.1789, 0.5217, 0.3201], ["O", "2i", 0.3553, 0.6868, 0.5362], ["O", "2i", 0.3529, 0.2522, 0.7999], ["O", "2i", 0.4607, 0.0623, 0.266]], "relaxed_in": "r²SCAN", "starting_structure": "a calculated one from the Materials Project"}, "values": {"host_band_gap_eV": 6.88, "stable_charges": [2, 1, 0], "transition_levels": [{"charges": "+2/+1", "above_valence_band_eV": 4.11, "below_conduction_band_eV": 2.77}, {"charges": "+1/0", "above_valence_band_eV": 5.83, "below_conduction_band_eV": 1.05}]}, "ground_state": {"method": "r²SCAN", "program": "our DFT code", "energy_above_hull_meV_per_atom": 0, "magnetic_order": "none"}, "notes_on_the_results": {"notes": ["Charges from +2 to −2 were calculated, in a supercell of 88 atoms whose images lie 9.6 Å apart. There, at one mean-value k-point, away from Γ, VASP relaxed 14 defect structures with PBEsol, and then, with r²SCAN, the best at each charge that the defect held. A relaxation stops, often at its first step in the second functional, once it is predicted to gain under 4 meV more in the first or 8 meV in the second, and that gain is counted. One that runs out of steps may have up to 50 meV left. The size correction (after Kumagai and Oba) uses a static permittivity of 5.9 to 11.6 by axis. Of three sites it is on the one that is lowest at a charge of +2, by 0.53 and 0.93 eV in PBEsol. Its other charges were started only there, and on another site its levels may differ. Of the seven sites that O has, only three were calculated.", "VASP then ran DD-RSH-CAM on three of the defect's structures and on the perfect cell, with the atoms held. Those are the states that were stable in r²SCAN or might become so, and the hybrid hasn't tested any other charge. The valence-band top is the perfect cell's highest level, moved by r²SCAN's step from its k-point to the true top, and the gap of 6.9 eV is DD-RSH-CAM's by our DFT code. These values leave out spin–orbit coupling, which narrows the ground state's gap by 0.03 eV. DD-RSH-CAM's share of exact exchange falls from 100% at short range to 29% at long range, which is the inverse of the crystal's electronic permittivity, and is half way between at 0.4 Å. Where a band edge is made of d levels whose shell isn't full, DD-RSH-CAM's gap can be far too wide: by 1 to 3 eV in the monoxides from MnO to NiO (Liu et al., 2020, J. Phys.: Condens. Matter 32, 015502). In our tests it is 0.7 eV too wide in TiO₂, whose shell is empty, and in LiCoO₂, whose cobalt has no moment, it is 6.5 eV where HSE06 gives 4.2.", "As the Fermi level rises through the gap, the defect's charge goes from +2 to +1, then 0. (+2/+1) lies 4.11 eV above the valence-band top and 2.77 eV below the conduction-band bottom. (+1/0) lies 5.83 eV above the valence-band top and 1.05 eV below the conduction-band bottom. No negative state was found to be stable in the gap.", "Counting from the valence-band top, the study from r²SCAN's energies, in HSE06's gap of 5.1 eV, has (+2/+1) at 3.29 eV; (+1/0) at 4.34 eV. That puts (+2/+1) 1.82 eV and (+1/0) 0.77 eV below HSE06's conduction-band bottom.", "At a charge of +2, its nearest W (at first 1.73 Å away) moves about 0.6 Å outwards, and its nearest Li (at first 1.91 Å away) moves about 0.25 Å outwards. At a charge of +1, with one unpaired electron and 80% of the atoms' spin on one W, its nearest W (at first 1.73 Å away) moves about 0.55 Å outwards, and its nearest Li (at first 1.91 Å away) moves about 0.25 Å outwards. At a charge of 0, its nearest W (at first 1.73 Å away) moves about 0.15 Å inwards, and its nearest Li (at first 1.91 Å away) moves about 0.1 Å inwards.", "At a charge of 0, DD-RSH-CAM leaves a force of 1.6 eV/Å, net of any in the perfect cell, on an atom, so that state might gain up to some tenths of an eV by relaxing.", "The remaining notes are on the crystal's structure and ground state.", "The crystal's relaxation moved far from the starting structure."]}, "run_times": {"this_property": ["Our DFT code, r²SCAN DFPT permittivity and Born charges with their ground state (22 atoms, 45 k-points, further k-points of its own for the field's response): 15 s on 16 vCPUs (AMD EPYC).", "Our DFT code, RPA@r²SCAN dielectric matrix at one q-point with its ground state (22 atoms, 2 k-points, 1,134 empty bands, 150 eV screening cutoff): 20 s on 16 vCPUs (AMD EPYC).", "Our DFT code, DD-RSH-CAM single point (22 atoms, 24 k-points): 59 s on 16 vCPUs (AMD EPYC).", "Our DFT code, DD-RSH-CAM's screened stand-in single point with band energies (22 atoms, 24 k-points, bands at 4 k-points): 1.9 min on 16 vCPUs (AMD EPYC).", "Our DFT code, r²SCAN single point (22 atoms, 45 k-points): 18 s on 4 vCPUs (AMD EPYC).", "Our DFT code, HSE06 single point with band energies (22 atoms, 24 k-points, bands at 4 k-points): 87 s on 16 vCPUs (AMD EPYC).", "Our DFT code, r²SCAN single point with band energies (22 atoms, 72 k-points, bands at 4 k-points): 10 s on 16 vCPUs (AMD EPYC).", "Our DFT code, r²SCAN DFPT Γ-point phonons, permittivity and Born charges with their ground state (22 atoms, 45 k-points, further k-points of its own for the field's response): 45 s on 16 vCPUs (AMD EPYC).", "pydefect, finite-size charge corrections, 15 runs: 2 to 3 s each on 4 vCPUs, summing to 31 s.", "Its runs, timed or not, include those on the perfect crystal, and the semilocal search for the defect's structures."]}}